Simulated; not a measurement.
{"formula": "Al2TeS4", "space_group": "I4/m", "property": "phonon spectrum", "method": {"name": "harmonic phonons by finite displacements in r²SCAN", "program": "The DFT code for the forces and phonopy 4.13 for the interpolation, with our own scripts for the force constants and sums", "known_error": "In our tests of r²SCAN on insulators without moments, the highest optical frequency at Γ, without any longitudinal shift, was typically 1.3% from the measured one (91 crystals) and the entropy at 298 K 1.2% (62), with nine in ten within about 6 and 4%, but one soft polar mode was 30% too low."}, "notes": ["The force constants are from frozen waves at 4 distinct wavevectors, on a superlattice that is at least 12 Å across.", "The LO–TO splitting is from Born charges and ε∞ found by perturbation theory with r²SCAN.", "The sums over the modes are given whether or not the crystal survives to each temperature, and leave out anharmonicity and thermal expansion.", "An instability between the calculated wavevectors could be missed, as could a weak one to a uniform strain.", "The Debye temperature is that of a Debye spectrum with the same mean frequency, and can lie far from the usual one, which rests on the sound waves.", "The dispersion's lines are in the reciprocal axes of the conventional cell, and run from Γ up to the wave that doubles the primitive cell. A point with * is interpolated, which is least sure for the lowest branches, and can make a real mode imaginary. At ζ = 0 the longitudinal modes have their shift for that direction.", "Wavevectors q are in the reciprocal axes of the conventional cell. After ≡ comes the shortest equivalent one.", "The values leave out spin–orbit coupling.", "The remaining notes are on the crystal's structure and ground state.", "The gap in r²SCAN is typically 20 to 30% too narrow, by our tests."], "values": {"has_imaginary_modes": false, "highest_frequency_cm-1": 531, "optical_frequencies_at_gamma_cm-1": [110, 110, 126, 155, 155, 192, 192, 199, 201, 295, 309, 370, 373, 373, 417, 417, 426, 509], "frequencies_at_zone_boundary_cm-1": {"q = (1/2, 0, 1/2)": [54, 64, 85, 113, 118, 130, 142, 148, 173, 205, 216, 217, 243, 350, 352, 373, 378, 425, 457, 463, 495], "q = (1/2, 1/2, 0)": [61, 71, 81, 84, 99, 129, 148, 148, 173, 189, 234, 244, 295, 307, 360, 374, 379, 424, 448, 482, 486], "q = (0, 0, 1) ≡ (1, 0, 0)": [62, 62, 97, 97, 97, 112, 138, 138, 189, 195, 195, 208, 301, 322, 367, 367, 371, 431, 439, 439, 531]}, "dispersion_cm-1": {"(ζ, 0, 0)": {"ζ = 0": [0, 0, 0, 110, 126, 137, 155, 155, 192, 199, 201, 230, 295, 309, 370, 373, 373, 417, 426, 470, 509], "ζ = 1/4*": [25, 30, 50, 110, 113, 129, 155, 161, 178, 195, 202, 239, 296, 308, 367, 371, 376, 422, 426, 477, 505], "ζ = 1/2*": [48, 61, 72, 101, 102, 118, 151, 162, 166, 189, 205, 243, 299, 311, 364, 367, 379, 426, 430, 479, 503], "ζ = 3/4*": [61, 71, 87, 95, 103, 105, 142, 151, 175, 190, 203, 226, 300, 317, 366, 366, 373, 429, 437, 457, 521], "ζ = 1": [62, 62, 97, 97, 97, 112, 138, 138, 189, 195, 195, 208, 301, 322, 367, 367, 371, 431, 439, 439, 531]}, "(ζ, ζ, 0)": {"ζ = 0": [0, 0, 0, 110, 126, 137, 155, 155, 192, 199, 201, 230, 295, 309, 370, 373, 373, 417, 426, 470, 509], "ζ = 1/8*": [21, 27, 32, 109, 118, 135, 154, 161, 180, 197, 211, 233, 294, 308, 368, 373, 374, 422, 426, 471, 506], "ζ = 1/4*": [42, 47, 58, 105, 106, 131, 152, 165, 168, 193, 222, 238, 294, 307, 365, 373, 376, 425, 434, 475, 499], "ζ = 3/8*": [58, 60, 75, 92, 101, 129, 150, 153, 172, 190, 231, 243, 295, 307, 361, 374, 378, 424, 444, 479, 490], "ζ = 1/2": [61, 71, 81, 84, 99, 129, 148, 148, 173, 189, 234, 244, 295, 307, 360, 374, 379, 424, 448, 482, 486]}, "(0, 0, ζ)": {"ζ = 0": [0, 0, 0, 110, 110, 127, 155, 155, 192, 192, 199, 201, 295, 309, 370, 373, 373, 417, 417, 501, 509], "ζ = 1/4*": [26, 26, 68, 110, 110, 142, 142, 145, 195, 196, 196, 201, 250, 340, 369, 372, 372, 420, 420, 500, 505], "ζ = 1/2*": [48, 48, 91, 106, 106, 130, 130, 170, 192, 198, 198, 209, 216, 358, 363, 370, 370, 427, 427, 475, 515], "ζ = 3/4*": [60, 60, 95, 95, 96, 131, 138, 138, 194, 195, 195, 205, 266, 345, 367, 368, 368, 436, 436, 445, 526], "ζ = 1": [62, 62, 97, 97, 97, 112, 138, 138, 189, 195, 195, 208, 301, 322, 367, 367, 371, 431, 439, 439, 531]}}, "density_of_states": {"bin_width_cm-1": 40, "percent_of_modes": [1, 10, 12, 15, 9, 9, 4, 2, 6, 12, 6, 8, 5, 0]}, "mean_frequency_cm-1": 247, "mean_frequency_by_element_cm-1": {"Al": 321, "Te": 92, "S": 249}, "debye_temperature_of_the_mean_frequency_K": 474, "widest_gap_cm-1": 34, "branch_groups": [{"branches": 17, "range_cm-1": [0, 383], "kinetic_energy_percent": {"S": 62, "Al": 20, "Te": 18}}, {"branches": 4, "range_cm-1": [417, 531], "kinetic_energy_percent": {"Al": 64, "S": 36}}], "zero_point_energy_meV_per_atom": 46.0, "vibrational_free_energy_meV_per_atom": {"50 K": 46, "100 K": 43, "200 K": 28, "298 K": 4, "600 K": -109, "1000 K": -317}, "vibrational_entropy_J_per_K_mol_atoms": {"50 K": 2.8, "100 K": 8.7, "200 K": 19.3, "298 K": 27.4, "600 K": 43.5, "1000 K": 55.9}, "isochoric_heat_capacity_J_per_K_mol_atoms": {"50 K": 5.4, "100 K": 11.7, "200 K": 18.7, "298 K": 21.6, "600 K": 24.0, "1000 K": 24.6}, "isochoric_specific_heat_at_298_K_J_per_g_K": 0.489, "mean_on_site_force_constant_N_per_m": {"Al": 200, "Te": 84, "S": 144}, "rms_displacement_along_one_axis_at_298_K_Å": {"Al": 0.104, "Te": 0.109, "S": 0.105}, "rms_displacement_along_one_axis_at_0_K_Å": {"Al": 0.054, "Te": 0.042, "S": 0.054}, "rms_displacement_by_axis_at_298_K_Å": {"Al": {"c": 0.085, "perpendicular to c": 0.112}, "Te": {"c": 0.095, "perpendicular to c": 0.115}, "S": {"c": 0.098, "perpendicular to c": 0.109}}}, "structure": {"cell": {"a": 7.426, "c": 6.078}, "sites": [["Al", "4d", 0, 0.5, 0.25], ["Te", "2a", 0, 0, 0], ["S", "8h", 0.152, 0.3308, 0]], "relaxed_in": "r²SCAN", "starting_structure": "a calculated one from the Alexandria database"}, "ground_state": {"method": "r²SCAN", "program": "dft", "energy_above_hull_meV_per_atom": 21, "magnetic_order": "none"}, "notes_on_the_results": {"notes": ["The optical frequencies at Γ are without the shift of the longitudinal modes, which takes none above the highest.", "The zone's boundary is listed only where a wave doubles the cell. The softest mode there has 70% of its kinetic energy on Te and 21% on S, and moves the atoms mostly perpendicular to c. Te moves furthest."]}, "run_times": {"this_property": ["r²SCAN single point, 9 runs (7 atoms, 6×6×6 k-mesh): 9 to 22 s each on 4 vCPUs (AMD EPYC), summing to 2.8 min.", "r²SCAN single point, 23 runs (14 atoms, 108 k-points): 6 to 14 s each on 16 vCPUs (AMD EPYC), summing to 4.2 min.", "r²SCAN DFPT permittivity and Born charges with their ground state (7 atoms, 96 k-points, further k-points of its own for the field's response): 7 s on 16 vCPUs (AMD EPYC).", "phonopy, phonon spectrum and thermal properties from given force constants (7 atoms): 3 s on 4 vCPUs (AMD EPYC).", "phonopy, phonon density of states from given force constants (7 atoms): 2 s on 4 vCPUs (AMD EPYC).", "phonopy, phonon dispersion from given force constants (7 atoms): 2 s on 4 vCPUs (AMD EPYC).", "Together these used 80 vCPU-minutes."]}}